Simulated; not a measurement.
{"formula": "Zn2GaV3O8", "space_group": "R-3", "property": "relaxed structure and formation energy", "method": {"name": "r²SCAN+U (U = 1 eV on V)", "program": "dft", "known_error": "On oxides and halides with a U in our tests, it missed measured formation enthalpies by 0.03 eV per atom and volumes by 1% on average. Its competing phases and elements may have used any of our builds. Put on one zero, their energies agreed within 0.13 meV per atom in nine of ten, but about one magnetic run in fifty ended in another state."}, "notes": ["A learned potential took the relaxation's first steps, and DFT finished it. No distortion of lower symmetry was looked for, except any that an order of spins or orbitals brings, so the crystal may be unstable against one.", "The hull is built from a list of measured and predicted phases of these elements, in the same method. Most of those were relaxed by a learned potential and then loosely by DFT, which in a few left the potential's cell as it was.", "The energies of the metals with a U, and of O₂, F₂ and Cl₂, each have a shift that is fitted to measured formation enthalpies.", "A label such as O1 counts that element's sites, in the structure's order.", "The formation energy is relative to hcp Zn, α-Ga, V's fitted energy and O₂'s fitted energy.", "Our list of phases has no other structure of this formula, so none was compared.", "Its gap is called direct or indirect in the zone of the magnetic cell, which is twice as large as the crystal's primitive cell and folds its bands.", "In our tests on oxides, the gap in r²SCAN with a U missed measured ones by 0.5 eV on average, and was about as often too wide as too narrow.", "r²SCAN+U can choose the wrong magnetic order, or give one to a crystal that really has none.", "With a U, an order of the d orbitals can distort a crystal far more than it really does."], "caution": "Some of these results are doubtful; see the notes after them.", "structure": {"cell": {"a": 5.915, "c": 14.672}, "sites": [["Zn", "6c", 0, 0, 0.3744], ["Ga", "3a", 0, 0, 0], ["V", "9d", 0.5, 0, 0.5], ["O", "6c", 0, 0, 0.2387], ["O", "18f", 0.0298, 0.5068, 0.7513]], "relaxed_in": "r²SCAN+U (U = 1 eV on V)", "before_relaxation": {"source": "a guess, made by putting other elements into another crystal's structure, and relaxing or resizing it with learned potentials", "space_group": "R-3m", "cell": {"a": 5.912, "c": 14.614}, "sites": [["Zn", "6c", 0, 0, 0.3751], ["Ga", "3a", 0, 0, 0], ["V", "9d", 0.5, 0, 0.5], ["O", "6c", 0, 0, 0.2397], ["O", "18h", 0.1519, 0.8481, 0.0851]]}}, "values": {"formation_energy_eV_per_atom": -2.271, "energy_above_hull_meV_per_atom": 8, "band_gap_eV": 1.51, "gap_is_direct": false, "least_direct_gap_eV": 1.56, "density_g_per_cm3": 5.39, "volume_Å3_per_atom": 10.58, "magnetic_order": "antiferromagnetic", "kind_of_order_is_decided_in_this_method": true, "net_moment_μB_per_formula_unit": 0.0, "dimensions_of_bonding": 3, "is_polar": false, "nearest_neighbours_Å": {"Zn–O": 1.97, "Ga–O": 1.99, "V–O": 2.0}, "neighbours": {"Zn": "4 O (3 at 1.97 and 1 at 1.99 Å) [ZnO₄ tetrahedron]", "Ga": "6 O at 1.99 Å [GaO₆ octahedron, angles 85 to 95°]", "V": "6 O (2 at 2.00, 2 at 2.01 and 2 at 2.07 Å) [VO₆ octahedron, angles 83 to 97°]", "O1": "1 Zn at 1.99 Å and 3 V at 2.01 Å", "O2": "1 Zn at 1.97 Å, 1 Ga at 1.99 Å and 2 V at 2.00 and 2.07 Å"}, "shortest_distances_of_other_pairs_Å": {"V–V": 2.96, "Ga–V": 2.98, "Zn–Ga": 3.47, "Zn–V": 3.48, "Zn–Zn": 3.62}, "lowest_mixture_of_other_formulas": [{"formula": "ZnV2O4", "space_group": "I4_1/a", "share_of_atoms": 0.75, "formation_energy_eV_per_atom": -2.34, "structure_is_from": "the Materials Project"}, {"formula": "ZnGa2O4", "space_group": "Fd-3m", "share_of_atoms": 0.25, "formation_energy_eV_per_atom": -2.097, "structure_is_from": "the Materials Project"}], "energy_above_that_mixture_meV_per_atom": 8}, "notes_on_the_results": {"notes": ["The crystal's structure is within 0.1 Å of space group R-3m.", "The crystal's relaxation began in space group R-3m with 14 atoms in the primitive cell, and didn't keep that symmetry.", "Through its 4 O, Zn shares corners with 3 Ga and 9 V. Through its 6 O, Ga shares edges with 6 V, and corners with 6 Zn. Through its 6 O, V shares edges with 2 Ga and 4 V, and corners with 6 Zn.", "Occupations of the d shells' natural orbitals, out of 1 for each spin, with U = 1 eV on V: V, majority 0.99, 0.95, 0.27, 0.24, 0.16 and minority 0.23, 0.21, 0.10, 0.07 × 2.", "The electrons with a U may settle in several states, and this is the lowest that a search found in this cell. The orbitals with a U have less symmetry than the starting structure, and the atoms were free to follow."]}, "run_times": {"relaxation_and_ground_state": ["The learned potential PET-OMat, first guess at the structure, which DFT may not use (14 atoms): 10 s on 4 vCPUs (Intel Xeon).", "r²SCAN+U single point, 10 runs: from 8 s (14 atoms, 4×4×4 k-mesh, light settings) to 17 s (28 atoms, 32 k-points, spin-polarised, light settings) on 4 vCPUs (AMD EPYC), summing to 2.1 min.", "r²SCAN+U single point, 4 runs (28 atoms, 32 k-points, spin-polarised, light settings): 14 to 21 s each on 16 vCPUs (AMD EPYC), summing to 63 s.", "r²SCAN+U search for the lowest filling of the orbitals, 3 runs (16 k-points, spin-polarised, light settings): from 18 s (28 atoms) to 57 s (14 atoms) on 4 vCPUs (AMD EPYC), summing to 1.9 min.", "r²SCAN+U relaxation (14 atoms, 4×4×4 k-mesh, spin-polarised, 9 steps): 36 s on 4 vCPUs (AMD EPYC).", "r²SCAN+U relaxation, 5 runs (spin-polarised): from 8 s (14 atoms, 4×4×4 k-mesh, 2 steps) to 26 s (28 atoms, 196 k-points, 4 steps) on 16 vCPUs (AMD EPYC), summing to 86 s.", "r²SCAN+U single point with band energies, 2 runs (28 atoms, 196 k-points, spin-polarised): 25 s (bands at 52 k-points) and 26 s (bands at 45 k-points) on 16 vCPUs (AMD EPYC).", "Together these used 73 vCPU-minutes."]}}